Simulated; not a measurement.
{"formula": "Cu5Au2", "space_group": "C2/m", "property": "relaxed structure and formation energy", "method": {"name": "r²SCAN", "program": "our DFT code", "known_error": "On alloys and other crystals with few anions or none in our tests, it missed measured formation enthalpies by 0.05 eV per atom and volumes by 1.5% on average. Its competing phases and elements may have used one too. Put on one zero, their energies agreed within 0.13 meV per atom in nine of ten, but about one magnetic run in fifty ended in another state."}, "notes": ["A learned potential took the relaxation's first steps, and DFT finished it. No distortion of lower symmetry was looked for, except any that an order of spins or orbitals brings, so the crystal may be unstable against one.", "The values with spin–orbit coupling rest on a further run, with no atom moved. All the others leave it out. In our tests on six compounds, our DFT code and VASP differed by 0.01 eV per atom on average in the coupling's effect on the formation energy.", "The hull is built from a list of measured and predicted phases of these elements, in the same method. Most of those were relaxed by a learned potential and then loosely by DFT, which in a few left the potential's cell as it was.", "In our tests the cohesive energies of 22 transition metals missed by 0.4 eV per atom on average, and a compound carries its elements' errors in proportion.", "The states at the Fermi level are averaged over about 0.1 eV.", "A label such as Cu1 counts that element's sites, in the structure's order.", "The formation energy is relative to fcc Cu and fcc Au.", "Our list of phases has no other structure of this formula, so none was compared."], "structure": {"cell": {"a": 8.427, "b": 3.704, "c": 6.021, "beta": 98.12}, "sites": [["Cu", "2a", 0, 0, 0], ["Cu", "4i", 0.1462, 0, 0.428], ["Cu", "4i", 0.2881, 0, 0.8568], ["Au", "4i", 0.4251, 0, 0.2768]], "relaxed_in": "r²SCAN", "before_relaxation": {"source": "a calculated one from the Alexandria database", "space_group": "C2/m", "cell": {"a": 8.559, "b": 3.745, "c": 6.084, "beta": 97.63}, "sites": [["Cu", "2a", 0, 0, 0], ["Cu", "4i", 0.1461, 0, 0.4269], ["Cu", "4i", 0.2878, 0, 0.8568], ["Au", "4i", 0.4255, 0, 0.2774]]}}, "values": {"formation_energy_eV_per_atom": -0.033, "energy_above_hull_meV_per_atom": 10, "cohesive_energy_eV_per_atom": 3.79, "band_gap_eV": 0.0, "states_at_fermi_level_per_eV_per_atom": 0.28, "unenhanced_sommerfeld_coefficient_mJ_per_K2_per_mol_of_atoms": 0.65, "density_g_per_cm3": 12.7, "volume_Å3_per_atom": 13.29, "magnetic_order": "none", "formation_energy_with_spin_orbit_eV_per_atom": -0.045, "band_gap_with_spin_orbit_eV": 0.0, "states_at_fermi_level_with_spin_orbit_per_eV_per_atom": 0.28, "dimensions_of_bonding": 3, "is_polar": false, "nearest_neighbours_Å": {"Cu–Cu": 2.61, "Cu–Au": 2.63}, "neighbours": {"Cu1": "4 Au at 2.63 Å and 8 Cu (4 at 2.63 and 4 at 2.69 Å) [cuboctahedron]", "Cu2": "7 Cu at 2.61 to 2.73 Å and 5 Au (1 at 2.64 and 4 at 2.69 Å) [cuboctahedron]", "Cu3": "4 Au (3 at 2.63 and 1 at 2.65 Å) and 8 Cu at 2.63 to 2.69 Å [cuboctahedron]", "Au": "11 Cu at 2.63 to 2.69 Å and 1 Au at 2.80 Å [cuboctahedron]"}, "lowest_mixture_of_other_formulas": [{"formula": "Cu3Au", "space_group": "Pm-3m", "share_of_atoms": 0.857, "formation_energy_eV_per_atom": -0.041, "structure_is_from": "the Materials Project"}, {"formula": "CuAu", "space_group": "P4/mmm", "share_of_atoms": 0.143, "formation_energy_eV_per_atom": -0.055, "structure_is_from": "the Materials Project"}], "energy_above_that_mixture_meV_per_atom": 10}, "notes_on_the_results": {"notes": ["The relaxed crystal is itself among the listed phases, one from Alexandria.", "No lower state came from starting with parallel spins."]}, "run_times": {"relaxation_and_ground_state": ["The learned potential PET-MAD, first guess at the structure, which DFT may not use (7 atoms): 13 s on 4 vCPUs (Intel Xeon).", "Our DFT code, r²SCAN single point, 5 runs (7 atoms): from 9 s (96 k-points, spin-polarised) to 26 s (960 k-points) on 4 vCPUs (AMD EPYC), summing to 79 s.", "Our DFT code, r²SCAN relaxation, 2 runs (7 atoms): 13 s (400 k-points, 7 steps) and 18 s (960 k-points, 6 steps) on 16 vCPUs (AMD EPYC).", "Our DFT code, r²SCAN single point with band energies (7 atoms, 576 k-points, bands at 642 k-points): 14 s on 16 vCPUs (AMD EPYC).", "Our DFT code, r²SCAN single point with density of states (7 atoms, 225 k-points, 1,800-point k-mesh for the density of states): 10 s on 16 vCPUs (AMD EPYC).", "Our DFT code, r²SCAN+SOC single point with density of states (7 atoms, 225 k-points, 1,800-point k-mesh for the density of states): 35 s on 16 vCPUs (AMD EPYC).", "Together these used 30 vCPU-minutes."]}}